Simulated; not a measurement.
{"formula": "TiAl", "space_group": "Pnma", "property": "plasma frequency and Fermi velocity", "method": {"name": "r²SCAN", "program": "The DFT code and BoltzTraP2 26.3.1", "known_error": "In our tests on 28 metals, its plasma frequencies missed the measured ones by 13% in the median and were mostly too high, most of all in the magnets Fe and FeSn, at 1.7 and 2.6 times the measured."}, "notes": ["BoltzTraP2 interpolated the bands from 3190 irreducible k-points. The sums over the Fermi surface are at 300 K, without spin–orbit coupling. The plasma frequency is Drude's, unscreened. All electrons are taken to have one mean free path λ, which isn't calculated. Correlations that make electrons heavier are left out.", "These are the figures of the magnetic order that is given, and can change much with that order."], "caution": "The crystal's structure or ground state is in some doubt; see the notes after the results.", "structure": {"cell": {"a": 5.245, "b": 4.499, "c": 5.462}, "sites": [["Ti", "4c", 0.1168, 0.25, 0.1248], ["Al", "4c", 0.0863, 0.25, 0.6263]], "relaxed_in": "r²SCAN", "starting_structure": "a calculated one from the Open Quantum Materials Database"}, "values": {"plasma_frequency_eV": 2.24, "rms_fermi_velocity_1e5_m_per_s": 2.66, "resistivity_times_mean_free_path_1e-16_ohm_m2": 30.1, "lowest_plasma_frequency_eV": 1.99, "highest_plasma_frequency_eV": 2.41, "resistivity_times_mean_free_path_along_best_axis_1e-16_ohm_m2": 25.7, "resistivity_times_mean_free_path_along_worst_axis_1e-16_ohm_m2": 37.4}, "ground_state": {"method": "r²SCAN", "program": "dft", "energy_above_hull_meV_per_atom": 23, "magnetic_order": "antiferromagnetic", "kind_of_order_is_decided_in_this_method": false}, "notes_on_the_results": {"notes": ["The plasma frequency is 2.41 eV along a, 2.28 along b and 1.99 along c, with a root mean square of 2.24. On their own k-mesh, these sums have 0.43 states per eV and atom at the Fermi level.", "The resistivity times λ is 25.7 × 10⁻¹⁶ Ω m² along b, 29.3 along a and 37.4 along c, with a harmonic mean of 30.1.", "The remaining notes are on the crystal's structure and ground state.", "The crystal lies 23 meV per atom above another structure of this formula, one from the Materials Project in space group P4/mmm.", "The magnetic order is undecided, since the lowest states are too close to rank with confidence. Only some starts reach its moments, and DFT often gives such a metal moments that the real one lacks, so this one's may not be real."]}, "run_times": {"this_property": ["r²SCAN single point with band energies, 9 runs (8 atoms, 672 k-points, spin-polarised): from 17 s (bands at 162 k-points) to 35 s (bands at 1,152 k-points) on 16 vCPUs (AMD EPYC), summing to 4.0 min.", "BoltzTraP2, band interpolation and Boltzmann transport, 3 runs (8 atoms, 8 bands): from 5 s (162 irreducible k-points) to 7 s (1,152 irreducible k-points) on 4 vCPUs (Intel Xeon), summing to 18 s.", "BoltzTraP2, band interpolation and Boltzmann transport (8 atoms, 8 bands, 3,190 irreducible k-points): 35 s on 32 vCPUs (AMD EPYC).", "Together these used 84 vCPU-minutes."]}}